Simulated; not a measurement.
{"formula": "Ca2Ni3", "space_group": "Cmce", "property": "Bader charges", "method": {"name": "r²SCAN, with Bader's analysis of the density", "program": "our DFT code", "known_error": "In our tests on over 100 crystals, our DFT code's and VASP's mean charges of an element differed by 0.01 e in the median, and by about 0.3 e at most, in perchlorates, where our DFT code's match a calculation with all the electrons."}, "notes": ["A Bader charge is not an oxidation state: in a salt it's usually smaller, and in an alloy it also counts how the atoms share the space.", "Our own script averages the atoms' charges, and gives any maximum of the density on a bond between two like atoms of a non-metal or metalloid to those atoms.", "Electrons between the atoms, as in an electride, count as an atom's unless the density has a maximum there."], "values": {"mean_charges_e": {"Ca": 1.28, "Ni": -0.85}, "mean_basin_volumes_Å3": {"Ca": 14.1, "Ni": 20.2}}, "structure": {"cell": {"a": 4.913, "b": 9.686, "c": 7.449}, "sites": [["Ca", "8f", 0, 0.158, 0.4048], ["Ni", "4a", 0, 0, 0], ["Ni", "8e", 0.25, 0.4144, 0.25]], "relaxed_in": "r²SCAN", "starting_structure": "a calculated one, made by putting other elements into a structure from the Materials Project or the Crystallography Open Database and relaxing it with the learned potential PET-OMat"}, "ground_state": {"method": "r²SCAN", "program": "our DFT code", "energy_above_hull_meV_per_atom": 9, "magnetic_order": "none"}, "run_times": {"this_property": ["Our DFT code, r²SCAN single point with Bader charges (10 atoms, 480 k-points): 40 s on 4 vCPUs (AMD EPYC)."]}}